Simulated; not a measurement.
{"formula": "Tl2Mn3Te6", "space_group": "C2/m", "property": "electric field gradients and quadrupole couplings", "method": {"name": "r²SCAN+rVV10", "program": "dft", "known_error": "In our tests on 74 crystals, none a known magnet or with a U, 83 quadrupole couplings lay typically 10% from the measured ones, but small ones can be far off, and in four salts with nearly degenerate d orbitals Fe's Mössbauer splittings were mostly 1.6 to 3 times too large."}, "notes": ["The gradients are for atoms at rest. Vzz is the tensor's principal value of largest size. A coupling is the size of eQVzz/h, for the isotope's tabulated quadrupole moment Q (Stone, IAEA, INDC(NDS)-0833, 2021). A site's number counts its element's sites in the structure's order.", "Spin–orbit coupling is left out, which can move the gradients at and beside Tl and Te. In our tests it moved some heavy elements' by next to nothing, and Bi's in Bi₂Se₃ by over half.", "We haven't compared a gradient at Tl with measurement, so the known error doesn't cover it.", "The gradients are those of the magnetic state, whose order, uneven filling of the orbitals or slight distortion can give a site a gradient or an asymmetry that the structure's symmetry forbids. Where it makes a site's atoms differ, the largest is given. An NQR line leaves out the hyperfine field of that order, which would split it.", "The remaining notes are on the crystal's structure and ground state.", "r²SCAN+rVV10 can give a metal moments that are too large, or that the real one lacks, and can choose the wrong order."], "caution": "Some of these results are doubtful; see the notes after them.", "values": {"sites": {"Tl": {"Vzz_1e21_V_per_m2": -8.26, "asymmetry": 0.08}, "Mn1": {"Vzz_1e21_V_per_m2": -0.68, "asymmetry": 0.07, "Vzz_axis": "towards a neighbouring Te", "isotope": "55Mn", "quadrupole_coupling_size_MHz": 5.46, "highest_NQR_line_MHz": 1.64}, "Mn2": {"Vzz_1e21_V_per_m2": 0.41, "asymmetry": 0.45, "Vzz_axis": "towards a neighbouring Te", "isotope": "55Mn", "quadrupole_coupling_size_MHz": 3.26, "highest_NQR_line_MHz": 0.942}, "Te1": {"Vzz_1e21_V_per_m2": -6.73, "asymmetry": 0.32}, "Te2": {"Vzz_1e21_V_per_m2": -7.11, "asymmetry": 0.37}}}, "structure": {"cell": {"a": 6.974, "b": 12.081, "c": 8.039, "beta": 107.33}, "sites": [["Tl", "4g", 0, 0.1636, 0], ["Mn", "2c", 0, 0, 0.5], ["Mn", "4h", 0, 0.3271, 0.5], ["Te", "4i", 0.2714, 0, 0.3086], ["Te", "8j", 0.2377, 0.1647, 0.7029]], "relaxed_in": "r²SCAN+rVV10", "starting_structure": "a calculated one from the Alexandria database"}, "ground_state": {"method": "r²SCAN+rVV10", "program": "dft", "energy_above_hull_meV_per_atom": 26, "magnetic_order": "ferromagnetic"}, "notes_on_the_results": {"notes": ["At Mn1, a coarser mesh of k-points changes the gradient by 7%.", "By Löwdin's projections, Mn1's d orbitals hold 5.44 electrons, and dxy + dx²−y² − (dxz + dyz)/2 − dz² is 0.00, with z along the axis of Vzz; Mn2's d orbitals hold 5.44 electrons, and dxy + dx²−y² − (dxz + dyz)/2 − dz² is 0.00, with z along the axis of Vzz. These counts move charge from anions to cations, so they compare only between sites with like neighbours, and to about 0.03 electron. A positive imbalance makes Vzz more positive, but uneven p orbitals, which aren't counted, often outweigh it.", "At Tl, Te1 and Te2, a coarser mesh of k-points may change the gradient by up to a quarter, or by 0.04 × 10²¹ V/m² where it is small."]}, "run_times": {"this_property": ["r²SCAN+rVV10 single point with electric field gradients, 2 runs (11 atoms, spin-polarised): 65 s (294 k-points) and 1.7 min (648 k-points) on 16 vCPUs (AMD EPYC).", "r²SCAN+rVV10 single point (11 atoms, 294 k-points, spin-polarised): 90 s on 16 vCPUs (AMD EPYC).", "Together these used 68 vCPU-minutes."]}}